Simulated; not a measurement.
{"formula": "V2CrIr5", "space_group": "Pbam", "property": "magnetic ground state among collinear orders", "method": {"name": "r²SCAN", "program": "dft", "known_error": "On metals of V to Ni other than oxides and halides in our tests, it told rightly whether a magnet has a net moment or is an antiferromagnet in 82 of 96, made strong magnets' net moments 14% too large on average, and gave moments to 13 of 22 that have no magnetic order. Its competing phases and elements may have used any of our builds. Put on one zero, their energies agreed within 0.13 meV per atom in nine of ten, but about one magnetic run in fifty ended in another state."}, "notes": ["The moments are spins alone, and a site's is that within a sphere whose radius is about 0.4 of its atom's shortest bond.", "The values with spin–orbit coupling rest on a further run, with no atom moved and the spins started along c. All the others leave it out.", "r²SCAN puts the magnetic metals Cr, Fe and Co too low in energy beside many of their compounds, so one that has been made can seem unstable, most of all where that element is among its competing phases.", "Plain r²SCAN's moments in the antiferromagnetic metals that we tested were about right where the measured ones are large, but 1 to 2 μB too high where those are about 2 μB or less. Plain r²SCAN also gives moments, small or large, to many metals that have no magnetic order."], "caution": "Some of these results are doubtful; see the notes after them.", "values": {"magnetic_order": "antiferromagnetic", "kind_of_order_is_decided_in_this_method": true, "net_moment_μB_per_formula_unit": 0.0, "site_moments_μB": {"Cr": [2.63, -2.63]}, "with_spin_orbit": {"sizes_of_spin_moments_μB": {"Cr": 2.61}}, "without_it_on_the_same_k_points": {"sizes_of_spin_moments_μB": {"Cr": 2.62}}, "list_of_orders": [{"order": "the ground state's order (spins opposed in all of the Cr–Cr pairs at 3.83 Å, none at 5.37 Å and all at 6.00 Å)", "energy_meV_per_magnetic_atom": -35}, {"order": "spins opposed in all of the Cr–Cr pairs at 3.83 Å, none at 5.37 Å and half at 6.00 Å", "energy_meV_per_magnetic_atom": -17.3}, {"order": "parallel spins on Cr with V opposed", "energy_meV_per_magnetic_atom": 0}, {"order": "spins opposed in none of the Cr–Cr pairs at 3.83 Å, none at 5.37 Å and half at 6.00 Å", "energy_meV_per_magnetic_atom": 5.6}]}, "structure": {"cell": {"a": 5.361, "b": 10.708, "c": 3.837}, "sites": [["V", "4g", 0.228, 0.3701, 0], ["Cr", "2b", 0, 0, 0.5], ["Ir", "2d", 0, 0.5, 0.5], ["Ir", "4g", 0.2379, 0.1221, 0], ["Ir", "4h", 0.0117, 0.7498, 0.5]], "relaxed_in": "r²SCAN", "starting_structure": "a calculated one from the Alexandria database"}, "ground_state": {"method": "r²SCAN", "program": "dft", "energy_above_hull_meV_per_atom": 19}, "notes_on_the_results": {"notes": ["By their coarse meshes of k-points, the list's energies can be several meV off.", "Spins are opposed in all of the Cr–Cr pairs at 3.84 Å and in none at 5.36 Å.", "This is the lowest state found from ten collinear starts. The list's distances and energies, per Cr, are from rougher runs with fewer k-points, on the structure relaxed from parallel spins. With the two compared states relaxed and with the full k-points, this state lies 40 meV per Cr below the state whose large Cr spins are parallel. The list leaves out further states, from +14.6 up."]}}